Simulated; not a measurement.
{"formula": "V2MoGe", "space_group": "P4_2/mmc", "property": "plasma frequency and Fermi velocity", "method": {"name": "r²SCAN", "program": "The DFT code and BoltzTraP2 26.3.1", "known_error": "In our tests on 28 metals, its plasma frequencies missed the measured ones by 13% in the median and were mostly too high, most of all in the magnets Fe and FeSn, at 1.7 and 2.6 times the measured."}, "notes": ["BoltzTraP2 interpolated the bands from 2835 irreducible k-points. The sums over the Fermi surface are at 300 K, without spin–orbit coupling. The plasma frequency is Drude's, unscreened. All electrons are taken to have one mean free path λ, which isn't calculated. Correlations that make electrons heavier are left out."], "structure": {"cell": {"a": 4.765, "c": 4.893}, "sites": [["V", "4j", 0.2497, 0, 0], ["Mo", "2f", 0.5, 0.5, 0.25], ["Ge", "2c", 0, 0.5, 0]], "relaxed_in": "r²SCAN", "starting_structure": "a calculated one from the Open Quantum Materials Database"}, "values": {"plasma_frequency_eV": 2.34, "rms_fermi_velocity_1e5_m_per_s": 2.74, "resistivity_times_mean_free_path_1e-16_ohm_m2": 27.6, "lowest_plasma_frequency_eV": 2.24, "highest_plasma_frequency_eV": 2.53, "resistivity_times_mean_free_path_along_best_axis_1e-16_ohm_m2": 24.8, "resistivity_times_mean_free_path_along_worst_axis_1e-16_ohm_m2": 29.2}, "ground_state": {"method": "r²SCAN", "program": "dft", "energy_above_hull_meV_per_atom": 20, "magnetic_order": "none"}, "notes_on_the_results": {"notes": ["The plasma frequency is 2.24 eV in the ab plane and 2.53 along c, with a root mean square of 2.34. On their own k-mesh, these sums have 0.39 states per eV and atom at the Fermi level.", "The resistivity times λ is 29.2 × 10⁻¹⁶ Ω m² in the ab plane and 24.8 along c, with a harmonic mean of 27.6."]}, "run_times": {"this_property": ["r²SCAN single point with band energies, 2 runs (8 atoms, 392 k-points): 14 s (bands at 75 k-points) and 17 s (bands at 180 k-points) on 4 vCPUs (AMD EPYC).", "r²SCAN single point with band energies, 8 runs (8 atoms, 392 k-points): from 6 s (bands at 320 k-points) to 21 s (bands at 1,418 k-points) on 16 vCPUs, summing to 98 s.", "BoltzTraP2, band interpolation and Boltzmann transport, 5 runs (8 atoms, 10 bands): from 4 s (180 irreducible k-points) to 58 s (2,835 irreducible k-points) on 4 vCPUs (Intel Xeon), summing to 89 s.", "Together these used 34 vCPU-minutes."]}}